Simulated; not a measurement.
{"formula": "C5H6CoO4", "space_group": "P2/c", "property": "refractive index and optical absorption", "method": {"name": "r²SCAN+rVV10 by independent particles, moved to HSE06's gap, without excitons, local fields, phonons or spin–orbit coupling", "program": "dft", "known_error": "We have no test on magnets, and in our tests on 54 other crystals with direct gaps over 1.2 eV, it missed the refractive index measured below the gap by 3% on average."}, "notes": ["The onsets share the error of HSE06's gap. In our tests on 44 magnetic insulators of 3d metals, HSE06 missed the measured gap, mostly an edge of absorption, by 0.7 eV on average, and was usually too wide.", "The remaining notes are on the crystal's structure and ground state.", "Without a U, the gap in r²SCAN+rVV10 of a compound with moments on an open d shell can be several times too narrow.", "r²SCAN+rVV10 can choose the wrong magnetic order, or give one to a crystal that really has none."], "caution": "Some of these results are doubtful; see the notes after them.", "values": {"refractive_index_at_long_wavelengths": 1.61, "electronic_permittivity": 2.58, "refractive_index_at_589_nm": 1.62, "refractive_index_at_589_nm_by_polarisation": {"at 38° from a": 1.57, "along b": 1.63, "at 37° from c": 1.66}, "birefringence_at_long_wavelengths": 0.091, "birefringence_at_589_nm": 0.096, "abbe_number": 61, "onset_of_direct_absorption_at_1_per_μm_eV": 5.19, "onset_above_band_gap_eV": 0.05, "onset_of_direct_absorption_at_10_per_μm_eV": 5.75, "direct_absorption_at_589_nm_per_μm": 0, "efficiency_of_an_ideal_solar_cell_0.5_μm_thick_by_direct_absorption_percent": 0.0}, "structure": {"cell": {"a": 13.595, "b": 4.726, "c": 9.074, "beta": 88.82}, "sites": [["Co", "4g", 0.2525, 0.0268, -0.0044], ["H", "4g", 0.0364, 0.3776, 0.1686], ["H", "4g", 0.0433, 0.1641, 0.9071], ["H", "4g", 0.1236, 0.4517, 0.8947], ["H", "4g", 0.386, 0.2596, 0.2391], ["H", "4g", 0.47, 0.246, 0.0931], ["H", "4g", 0.4586, 0.2803, 0.8247], ["C", "2e", 0, 0.5151, 0.25], ["C", "2f", 0.5, 0.58, 0.25], ["C", "4g", 0.0776, 0.3119, 0.8286], ["C", "4g", 0.1464, 0.1436, 0.7311], ["C", "4g", 0.3583, 0.448, 0.5707], ["C", "4g", 0.4296, 0.3947, 0.1645], ["O", "4g", 0.1348, 0.1365, 0.5932], ["O", "4g", 0.2175, 0.0088, 0.7872], ["O", "4g", 0.2878, 0.424, 0.0101], ["O", "4g", 0.3692, 0.1841, 0.5536]], "relaxed_in": "r²SCAN+rVV10", "starting_structure": "a measured one from the Crystallography Open Database"}, "ground_state": {"method": "r²SCAN+rVV10", "program": "dft", "energy_above_hull_meV_per_atom": 121, "magnetic_order": "antiferromagnetic"}, "notes_on_the_results": {"notes": ["Every transition is moved up by 2.73 eV, which makes the least direct gap 5.19 eV, as in HSE06. The band gap in HSE06 is 5.14 eV, and without phonons nothing is absorbed between the two.", "The transition across r²SCAN+rVV10's least direct gap is forbidden or nearly so: its Kane energy 2|p|²/m is under 0.01 eV. The first transition at that point whose mean Kane energy is 1 eV or more lies 2.95 eV higher.", "Some polarisation reaches 1 per μm at 5.19 eV, and each has done so by 5.42 eV. But they don't all reach it at once until 6.13 eV.", "Up to 12 eV, the mean ε₂, smoothed by 0.1 eV, has 5 peaks, of which the lowest in energy and the most prominent are 0.25 at 5.8 eV, 0.69 at 7.0 eV, 2.1 at 8.2 eV and 2.1 at 10.0 eV.", "The shift exceeds the gap that it corrects, so the strength of the absorption near the edge is uncertain. Where that absorption is strong, the index is uncertain too, even at long wavelengths. In a magnet one shift for all transitions is crude, and those within an ion's own shell, which colour many such crystals, are missing.", "The remaining notes are on the crystal's structure and ground state.", "Its volume ends 7% smaller than in the measured structure from which it began."]}, "run_times": {"this_property": ["HSE06 single point with band energies (128 atoms, 6 k-points, bands at 2 k-points, spin-polarised): 2.2 min on 32 vCPUs (AMD EPYC).", "r²SCAN+rVV10 single point with independent-particle optics (128 atoms, 36 k-points, 600 bands, k·p interpolation between the k-points, spin-polarised): 4.9 min on 16 vCPUs (AMD EPYC).", "r²SCAN+rVV10 single point with independent-particle optics (128 atoms, 36 k-points, 1 k-point for the optics, 202 empty bands, spin-polarised): 4.7 min on 16 vCPUs (AMD EPYC).", "Together these used 3.8 vCPU-hours."]}}